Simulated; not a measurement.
{"formula": "ErAgTe2", "space_group": "P-42_1m", "property": "Bader charges", "method": {"name": "r²SCAN+rVV10, with Bader's analysis of the density", "program": "our DFT code", "known_error": "In our tests on ten compounds of lanthanides with 4f in the core, our DFT code's charge on the lanthanide was 0.03 to 0.08 e higher than VASP's, and no other element's differed by more."}, "notes": ["A Bader charge is not an oxidation state: in a salt it's usually smaller, and in an alloy it also counts how the atoms share the space.", "Our own script averages the atoms' charges, and gives any maximum of the density on a bond between two like atoms of a non-metal or metalloid to those atoms.", "The values leave out spin–orbit coupling.", "The remaining notes are on the crystal's structure and ground state.", "Only estimates put some other structures of this formula higher, so one may still be lower. They rest partly on a stored DFT result in VASP's r²SCAN+rVV10, shifted by a fit to the scale of our DFT code's r²SCAN+rVV10, and partly on a structure that a learned potential relaxed, and DFT didn't.", "Er is calculated as trivalent, with its 4f electrons held in the core, so their moment and levels are left out. Its PAW file is pslibrary's, regenerated with an added f projector that was set by agreement with VASP.", "r²SCAN+rVV10 puts Cu's and Ag's filled d levels too high, so such a compound's gap is typically 0.6 to 1.1 eV too narrow, and can close.", "The ground state's values with spin–orbit coupling are our DFT code's without it, plus the changes that VASP finds in r²SCAN, since our DFT code can't add it with our PAW files that hold 4f electrons in the core."], "structure": {"cell": {"a": 7.056, "c": 4.588}, "sites": [["Ag", "2a", 0, 0, 0], ["Er", "2c", 0, 0.5, 0.1968], ["Te", "4e", 0.2026, 0.7026, 0.7096]], "relaxed_in": "r²SCAN+rVV10", "starting_structure": "a calculated one from the Materials Project"}, "values": {"mean_charges_e": {"Ag": 0.12, "Er": 1.79, "Te": -0.95}, "mean_basin_volumes_Å3": {"Ag": 22.8, "Er": 16.6, "Te": 37.4}}, "ground_state": {"method": "r²SCAN+rVV10", "program": "our DFT code", "energy_above_hull_meV_per_atom": 0, "magnetic_order_without_4f_moments": "none"}, "run_times": {"this_property": ["Our DFT code, r²SCAN+rVV10 single point with Bader charges (8 atoms, 160 k-points): 19 s on 4 vCPUs (AMD EPYC)."]}}